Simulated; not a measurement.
{"formula": "Er(OH)2Cl", "space_group": "P2_1/m", "property": "electronic permittivity and Born charges", "method": {"name": "HSE06 perturbation theory, with the ions held, on the structure from r²SCAN+rVV10", "program": "our DFT code", "known_error": "In our tests of HSE06 on 19 crystals without moments, the electronic permittivity was typically 2% from the measured one, and at worst 35% too low, but no tested crystal was molecular or hydrogen-bonded or had 4f in the core."}, "notes": ["The indices and the reflectance, at normal incidence, hold well below the gap and above the vibrations, and the polarisability is by Clausius and Mossotti's relation. A single permittivity is a mean over directions, and the single index and the reflectance follow from the mean electronic permittivity. The principal indices are listed lowest first, and the birefringence is their spread.", "Tensors have x along a and y in the plane of a and b, and a Born tensor is that of the atom at its site's listed position, with a row for each direction of the field. An element's sites are numbered in the structure's order.", "The structure's stability wasn't tested in HSE06.", "The remaining notes are on the crystal's structure and ground state.", "Er is calculated as trivalent, with its 4f electrons held in the core, so their moment and levels are left out. Its PAW file is pslibrary's, regenerated with an added f projector that was set by agreement with VASP.", "The gap in r²SCAN+rVV10 is usually too narrow, but the 4f levels that are left out, above all Pr's and Tb's, can really lie inside a wide gap, and make the real one narrower still."], "values": {"electronic_permittivity": 3.23, "refractive_index": 1.8, "principal_refractive_indices": [1.754, 1.818, 1.819], "birefringence": 0.065, "reflectance_below_the_gap": 0.081, "electronic_polarisability_Å3_per_formula_unit": 6.93, "electronic_permittivity_tensor": [[3.11, 0, -0.09], [0, 3.31, 0], [-0.09, 0, 3.27]], "born_charges_e": [{"site": "Er", "mean": 3.69, "tensor": [[3.61, 0, -0.09], [0, 3.97, 0], [-0.12, 0, 3.48]]}, {"site": "O1", "mean": -1.73, "tensor": [[-1.83, 0, 0.29], [0, -1.71, 0], [0.26, 0, -1.64]]}, {"site": "O2", "mean": -1.72, "tensor": [[-1.74, 0, -0.3], [0, -1.86, 0], [-0.25, 0, -1.56]]}, {"site": "H1", "mean": 0.5, "tensor": [[0.34, 0, 0.03], [0, 0.56, 0], [0.04, 0, 0.61]]}, {"site": "H2", "mean": 0.51, "tensor": [[0.51, 0, -0.1], [0, 0.39, 0], [-0.12, 0, 0.62]]}, {"site": "Cl", "mean": -1.25, "tensor": [[-0.89, 0, 0.17], [0, -1.35, 0], [0.19, 0, -1.5]]}]}, "structure": {"cell": {"a": 6.113, "b": 3.544, "c": 6.541, "beta": 106.14}, "sites": [["Er", "2e", 0.2162, 0.25, 0.3892], ["O", "2e", 0.0476, 0.25, 0.6609], ["O", "2e", 0.6044, 0.25, 0.4085], ["H", "2e", 0.1425, 0.25, 0.8067], ["H", "2e", 0.6247, 0.25, 0.2668], ["Cl", "2e", 0.7298, 0.25, 0.9275]], "relaxed_in": "r²SCAN+rVV10", "starting_structure": "a measured one from the Crystallography Open Database"}, "ground_state": {"method": "r²SCAN+rVV10", "program": "our DFT code", "energy_above_hull_meV_per_atom": 0, "magnetic_order_without_4f_moments": "none"}, "notes_on_the_results": {"notes": ["The field's first k-mesh was too coarse, so HSE06's response is from a finer one.", "Light that passes straight through the layers has indices of 1.764 and 1.818, which differ by 0.054."]}, "run_times": {"this_property": ["Our DFT code, HSE06 single point (12 atoms, 16 k-points): 15 s on 16 vCPUs (AMD EPYC).", "Our DFT code, HSE06 DFPT permittivity and Born charges with their ground state, 2 runs (12 atoms): 2.3 min (16 k-points) and 7.0 min (80 k-points) on 16 vCPUs (AMD EPYC).", "Together these used 2.6 vCPU-hours."]}}